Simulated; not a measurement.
{"formula": "Ca2RhSbO6", "space_group": "P2_1/c", "property": "band gap under pressure", "method": {"name": "r²SCAN, from cells of slightly less and more volume with the shape and atoms relaxed, at 0 K", "program": "dft", "known_error": "In our tests of r²SCAN on nine mostly stiff crystals without moments, the gap's dE/d ln V was on average 1.0 eV from the measured one and its dE/dP 7 meV per GPa, though a soft crystal's error per GPa can be many times that."}, "notes": ["The slopes leave out spin–orbit coupling, which can change them.", "The remaining notes are on the crystal's structure and ground state.", "In our tests on compounds of Rh, Ir, Pd, Pt or Au with oxygen or a halogen, the gap in r²SCAN was typically 30 to 50% narrower than HSE06's, which may itself be too wide."], "structure": {"cell": {"a": 5.426, "b": 5.597, "c": 9.377, "beta": 124.48}, "sites": [["Ca", "4e", 0.2317, 0.0582, 0.7482], ["Rh", "2a", 0, 0, 0], ["Sb", "2d", 0.5, 0, 0.5], ["O", "4e", 0.1517, 0.1952, 0.4496], ["O", "4e", 0.2524, 0.7076, 0.445], ["O", "4e", 0.3572, 0.0344, 0.2539]], "relaxed_in": "r²SCAN", "starting_structure": "a calculated one from the Alexandria database"}, "values": {"gap_slope_with_pressure_meV_per_GPa": 20.1, "gap_slope_with_log_volume_eV": -3.49, "least_direct_gap_slope_with_log_volume_eV": -3.44, "hydrostatic_bulk_modulus_GPa": 174}, "ground_state": {"method": "r²SCAN", "program": "dft", "energy_above_hull_meV_per_atom": 26, "band_gap_eV": 1.26, "band_gap_with_spin_orbit_eV": 1.22, "magnetic_order": "none"}, "notes_on_the_results": {"notes": ["With 2% less and more volume (steps of 0.02 in ln V), and the shape and atoms relaxed, the pressure changes by +3.63 and −3.33 GPa, which is a bulk modulus of 174 GPa. Each 1% of volume changes a by 0.36%, b by 0.28% and c by 0.39%, and the angles too.", "The r²SCAN gap changes by +71 meV when squeezed and by −69 meV when stretched, so dE/d ln V is −3.49 eV and dE/dP is 20.1 meV per GPa.", "The least direct gap changes by +70 meV when squeezed and by −68 meV when stretched, so its dE/d ln V is −3.44 eV and its dE/dP is 19.8 meV per GPa."]}, "run_times": {"this_property": ["r²SCAN relaxation in a fixed cell, 7 runs (20 atoms, 168 k-points): from 13 s (1 step) to 25 s (4 steps) on 16 vCPUs (AMD EPYC), summing to 2.3 min.", "r²SCAN single point with band energies, 3 runs (20 atoms, 36 k-points): from 9 s (bands at 46 k-points) to 11 s (bands at 66 k-points) on 16 vCPUs (AMD EPYC), summing to 31 s.", "Together these used 45 vCPU-minutes."]}}